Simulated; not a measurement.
{"formula": "PbP7", "space_group": "P2_1/c", "property": "refractive index and optical absorption", "method": {"name": "r²SCAN by independent particles, moved to HSE06's gap, without excitons, local fields, phonons or spin–orbit coupling", "program": "dft", "known_error": "In our tests on 54 crystals with direct gaps over 1.2 eV, it missed the refractive index measured below the gap by 3% on average, while Abbe numbers were about a quarter too high, and absorption near the edge was often only half the measured."}, "notes": ["If p, d or f levels of Pb form a band edge, spin–orbit coupling mixes them, which can brighten a weak or forbidden transition, though not one that parity forbids, and can shrink the spread between polarisations.", "The onsets share the error of HSE06's gap. In our tests on 150 semiconductors to which it gave 1 to 4 eV, HSE06 missed the measured gap by 0.3 eV on average, and was up to about 1 eV too narrow in ionic ones.", "Coordinates of k are in the reciprocal axes of the conventional cell.", "The remaining notes are on the crystal's structure and ground state.", "With spin–orbit coupling a gap in r²SCAN is usually too narrow, so it needn't be nearer the real one than the gap without."], "caution": "Some of these results are doubtful; see the notes after them.", "values": {"refractive_index_at_long_wavelengths": 3.41, "electronic_permittivity": 11.6, "refractive_index_at_589_nm": 4.27, "refractive_index_at_589_nm_by_polarisation": {"at 26° from a": 3.98, "at 59° from c": 4.35, "along b": 4.52}, "birefringence_at_long_wavelengths": 0.158, "birefringence_at_589_nm": 0.542, "abbe_number": null, "onset_of_direct_absorption_at_1_per_μm_eV": 1.81, "onset_above_band_gap_eV": 0.47, "onset_of_direct_absorption_at_10_per_μm_eV": 2.09, "direct_absorption_at_589_nm_per_μm": 10, "efficiency_of_an_ideal_solar_cell_0.5_μm_thick_by_direct_absorption_percent": 18.9}, "structure": {"cell": {"a": 9.772, "b": 6.874, "c": 12.757, "beta": 122.73}, "sites": [["Pb", "4e", 0.1979, 0.0182, 0.4368], ["P", "4e", 0.0397, 0.098, 0.8213], ["P", "4e", 0.0507, 0.0857, 0.0868], ["P", "4e", 0.2648, 0.571, 0.4032], ["P", "4e", 0.2954, 0.5499, 0.6882], ["P", "4e", 0.3616, 0.0694, 0.8002], ["P", "4e", 0.4004, 0.0845, 0.0878], ["P", "4e", 0.4134, 0.1215, 0.361]], "relaxed_in": "r²SCAN", "starting_structure": "a calculated one from the Materials Project"}, "ground_state": {"method": "r²SCAN", "program": "dft", "energy_above_hull_meV_per_atom": 0, "magnetic_order": "none"}, "notes_on_the_results": {"notes": ["Every transition is moved up by 0.36 eV, which makes the least direct gap 1.70 eV, as in HSE06. The band gap in HSE06 is 1.34 eV, and without phonons nothing is absorbed between the two.", "The transition across r²SCAN's least direct gap, at a point near k = (0.12, 0.03, 0), is weak: its Kane energy 2|p|²/m is 0.16 eV, as a mean over polarisations. The first transition at that point whose mean Kane energy is 1 eV or more lies 0.46 eV higher.", "Some polarisation reaches 1 per μm at 1.73 eV, and at 1.98 eV all of them do, a spread of 0.25 eV. The first polarisation lies along b and the last at 21° from a, 90° apart.", "Up to 9 eV, the mean ε₂, smoothed, has a peak of 16 at 4.0 eV.", "Light of 589 nm lies above the direct gap, so the index there is the real part of a complex one, which we haven't tested and which can change fast with the wavelength. The mean index rises by 0.2892 from 656 to 486 nm, for an Abbe number of 11.3, which doesn't count, since the crystal absorbs at or near those wavelengths.", "Sunlight (AM1.5G) offers 35.1 mA/cm² above the band gap of 1.34 eV, of which a film 500 nm thick on a mirror, with no reflection at its front, absorbs 20.0 by direct transitions. With only the radiative loss of a perfect absorber with that gap, a film's efficiency would be 18.9%. With so indirect a gap a real film also absorbs with a phonon's help, as silicon does, and could be far more efficient.", "Spin–orbit coupling, which is left out, narrows the least direct gap by 0.16 eV, and may move the onsets by as much.", "The remaining notes are on the crystal's structure and ground state.", "Another structure of this formula, one built by analogy in space group P1, is large and not calculated here, and lies about 8 meV per atom below the crystal by learned potentials' estimate. That is too little for an estimate to count, so the energy above the hull may be too low. The estimate rests on a structure that a learned potential relaxed, and DFT didn't.", "Spin–orbit coupling narrows the gap in r²SCAN little, if at all. In our tests on such compounds of Pb, Bi or Po, that gap was typically 20 to 30% narrower than HSE06's, which may itself be too wide."]}, "run_times": {"this_property": ["HSE06 single point with band energies (32 atoms, 18 k-points, bands at 7 k-points): 55 s on 32 vCPUs (AMD EPYC).", "r²SCAN single point with independent-particle optics, 2 runs (32 atoms, 24 k-points): 17 s (1 k-point for the optics, 46 empty bands) and 17 min (134 empty bands) on 16 vCPUs (AMD EPYC).", "Together these used 5.2 vCPU-hours."]}}